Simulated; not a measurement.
{"formula": "Y2O2S", "space_group": "P6_3/mmc", "property": "electric field gradients and quadrupole couplings", "method": {"name": "r²SCAN", "program": "dft", "known_error": "In our tests on 74 crystals, 83 quadrupole couplings of various elements lay typically 10% from the measured ones, and within 25% four times in five, though small ones can be far off."}, "notes": ["The gradients are for atoms at rest. Vzz is the tensor's principal value of largest size. A coupling is the size of eQVzz/h, for the isotope's tabulated quadrupole moment Q (Stone, IAEA, INDC(NDS)-0833, 2021).", "The remaining notes are on the crystal's structure and ground state.", "The gap in r²SCAN is typically 20 to 30% too narrow, by our tests."], "values": {"sites": {"Y": {"Vzz_1e21_V_per_m2": 1.07, "asymmetry": 0.0}, "O": {"Vzz_1e21_V_per_m2": -1.48, "asymmetry": 0.0, "Vzz_axis": "along c (towards a neighbouring Y)", "isotope": "17O", "quadrupole_coupling_size_MHz": 0.915, "highest_NQR_line_MHz": 0.274}, "S": {"Vzz_1e21_V_per_m2": 1.86, "asymmetry": 0.0, "isotope": "33S", "quadrupole_coupling_size_MHz": 3.12, "highest_NQR_line_MHz": 1.56}}}, "structure": {"cell": {"a": 3.78, "c": 13.345}, "sites": [["Y", "4f", "1/3", "2/3", 0.1076], ["O", "4f", "1/3", "2/3", 0.5645], ["S", "2b", 0, 0, 0.25]], "relaxed_in": "r²SCAN", "starting_structure": "a calculated one from the Alexandria database"}, "ground_state": {"method": "r²SCAN", "program": "dft", "energy_above_hull_meV_per_atom": 12, "magnetic_order": "none"}, "notes_on_the_results": {"notes": ["By Löwdin's projections, O's p orbital along the axis of Vzz holds 1.69 electrons, and the two across it 1.66 each on average. These counts move charge from anions to cations, so they compare only between sites with like neighbours, and to about 0.03 electron. In our tests an imbalance of under 0.2 electron followed the gradient poorly.", "The remaining notes are on the crystal's structure and ground state.", "The crystal lies 12 meV per atom above another structure of this formula, one from the Materials Project in space group P-3m1."]}, "run_times": {"this_property": ["r²SCAN single point with electric field gradients (10 atoms, 300 k-points): 5 s on 4 vCPUs (AMD EPYC).", "r²SCAN single point (10 atoms, 300 k-points): 7 s on 4 vCPUs (AMD EPYC).", "Together these used 48 vCPU-seconds."]}}